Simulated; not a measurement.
{"formula": "BiRuO4", "space_group": "Pc", "property": "relaxed structure and formation energy", "method": {"name": "r²SCAN", "program": "dft", "known_error": "On oxides and halides in our tests, it missed measured formation enthalpies by 0.07 eV per atom and volumes by 1% on average. Its competing phases and elements may have used one too. Put on one zero, their energies agreed within 0.13 meV per atom in nine of ten, but about one magnetic run in fifty ended in another state."}, "notes": ["A learned potential took the relaxation's first steps, and DFT finished it. No distortion of lower symmetry was looked for, except any that an order of spins or orbitals brings, so the crystal may be unstable against one.", "The values with spin–orbit coupling rest on a further run, with no atom moved and the spins started along c. All the others leave it out. In our tests on four compounds of Pb, formation energies lay 0.12 eV per atom below measured enthalpies on average without the coupling, and 0.03 below with it.", "The hull is built from a list of measured and predicted phases of these elements, in the same method. Most of those were relaxed by a learned potential and then loosely by DFT, which in a few left the potential's cell as it was.", "In our tests the cohesive energies of 22 transition metals missed by 0.4 eV per atom on average, and a compound carries its elements' errors in proportion.", "Without spin–orbit coupling, which lowers free atoms of Tl, Pb, Bi and Po, the cohesive energy is too high.", "A label such as O1 counts that element's sites, in the structure's order.", "The formation energy is relative to rhombohedral Bi, hcp Ru and O₂ molecules.", "Its gap is called direct or indirect in the zone of the magnetic cell, which is twice as large as the crystal's primitive cell and folds its bands.", "The magnetic orders were compared without spin–orbit coupling, which is strong on Ru, and can change which is lowest.", "r²SCAN can choose the wrong magnetic order, or give one to a crystal that really has none."], "caution": "Some of these results are doubtful; see the notes after them.", "structure": {"cell": {"a": 5.62, "b": 5.041, "c": 5.48, "beta": 102.64}, "sites": [["Bi", "2a", 0, 0.2203, 0], ["Ru", "2a", 0.4459, 0.2597, 0.5354], ["O", "2a", 0.1081, 0.3727, 0.4154], ["O", "2a", 0.3057, 0.0336, 0.7803], ["O", "2a", 0.5471, 0.4771, 0.2892], ["O", "2a", 0.7439, 0.083, 0.6356]], "relaxed_in": "r²SCAN", "before_relaxation": {"source": "a calculated one from the Alexandria database", "space_group": "P2_1/c", "cell": {"a": 5.862, "b": 4.962, "c": 5.689, "beta": 107.83}, "sites": [["Bi", "2a", 0, 0, 0], ["Ru", "2d", 0.5, 0, 0.5], ["O", "4e", 0.1699, 0.1308, 0.3954], ["O", "4e", 0.3899, 0.7054, 0.6791]]}}, "values": {"formation_energy_eV_per_atom": -1.126, "energy_above_hull_meV_per_atom": 67, "cohesive_energy_eV_per_atom": 4.45, "band_gap_eV": 0.49, "gap_is_direct": false, "least_direct_gap_eV": 0.69, "density_g_per_cm3": 8.2, "volume_Å3_per_atom": 12.63, "magnetic_order": "antiferromagnetic", "kind_of_order_is_decided_in_this_method": true, "net_moment_μB_per_formula_unit": 0.0, "formation_energy_with_spin_orbit_eV_per_atom": -1.044, "band_gap_with_spin_orbit_eV": 0.39, "dimensions_of_bonding": 3, "is_polar": true, "nearest_neighbours_Å": {"Ru–O": 1.87, "Bi–O": 2.22}, "neighbours": {"Bi": "7 O (6 at 2.22 to 2.49 and 1 at 2.98 Å) [1 more O at 3.11 Å]", "Ru": "6 O at 1.87 to 2.07 Å [RuO₆ octahedron, uneven bonds, angles 77 to 99°]", "O1": "1 Ru at 1.95 Å and 2 Bi at 2.22 and 2.35 Å", "O2": "2 Ru at 2.05 and 2.07 Å (134° apart) and 2 Bi at 2.41 and 2.49 Å", "O3": "2 Ru at 1.92 Å (145° apart) and 1 Bi at 2.98 Å", "O4": "1 Ru at 1.87 Å and 2 Bi at 2.30 and 2.33 Å"}, "shortest_distances_of_other_pairs_Å": {"Bi–Ru": 3.42, "Bi–Bi": 3.53, "Ru–Ru": 3.66}, "lowest_mixture_of_other_formulas": [{"formula": "Bi2RuO6", "space_group": "C2/m", "share_of_atoms": 0.75, "formation_energy_eV_per_atom": -1.168, "structure_is_by_analogy": true}, {"formula": "RuO2", "space_group": "P4_2/mnm", "share_of_atoms": 0.25, "formation_energy_eV_per_atom": -1.193, "structure_is_from": "the Materials Project"}], "energy_above_that_mixture_meV_per_atom": 49}, "notes_on_the_results": {"notes": ["The crystal's relaxation began in space group P2_1/c with 12 atoms in the primitive cell, and didn't keep that symmetry.", "Through its 7 O, Bi shares edges with 2 Bi and 3 Ru, and corners with 2 Bi and 4 Ru. Through its 6 O, Ru shares edges with 3 Bi, and corners with 4 Bi and 4 Ru (Ru–O–Ru 134 to 145°).", "The crystal lies 67 meV per atom above another structure of this formula, one from Alexandria in space group P2_1/c. That structure has a formation energy of −1.193 eV per atom and 12.6 Å³ per atom, and is listed with 24 atoms in its primitive cell. On its own mesh of k-points, that structure's gap is 0.5 eV in r²SCAN (a full calculation may find another magnetic order, and a gap that differs by about 1 eV).", "The pattern of the opposed spins is in doubt, since the order that was lowest in rougher runs seems to lack a change of structure by which the ground state gained.", "Spin–orbit coupling changes the gap by at most a third, and on average narrows the direct gaps by under a third of the least one, so the bands are taken not to be inverted by it.", "Without a U, the gap in r²SCAN of a compound with moments on an open d shell can be several times too narrow."]}, "run_times": {"relaxation_and_ground_state": ["The learned potential PET-MAD, first guess at the structure, which DFT may not use (12 atoms): 10 s on 4 vCPUs (Intel Xeon).", "r²SCAN single point, 2 runs (12 atoms): 10 s (180 k-points, light settings) and 15 s (64 k-points, spin-polarised) on 4 vCPUs (AMD EPYC).", "r²SCAN single point, 37 runs (spin-polarised): from 5 s (12 atoms, 180 k-points, light settings) to 73 s (24 atoms, 324 k-points) on 16 vCPUs (AMD EPYC), summing to 10 min.", "r²SCAN relaxation, 7 runs (spin-polarised): from 20 s (24 atoms, 140 k-points, 3 steps) to 2.0 min (24 atoms, 144 k-points, 8 steps) on 16 vCPUs (AMD EPYC), summing to 5.9 min.", "r²SCAN single point with band energies, 4 runs (24 atoms, spin-polarised): from 17 s (40 k-points, bands at 14 k-points) to 3.2 min (320 k-points, bands at 152 k-points) on 16 vCPUs (AMD EPYC), summing to 6.4 min.", "r²SCAN+SOC single point with band energies, 2 runs (24 atoms, 40 k-points): 2.8 min (bands at 14 k-points) and 17 min (with a search for the band edges over many further k-points) on 16 vCPUs (AMD EPYC).", "Together these used 11 vCPU-hours."]}}